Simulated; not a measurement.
{"formula": "IrHCl6", "space_group": "C2/m", "property": "orbital make-up of the electronic states", "method": {"name": "r²SCAN+rVV10, with Löwdin's projections of the states", "program": "our DFT code", "known_error": "In our tests on 61 crystals, our DFT code and VASP agreed within 0.05 eV on a centre and 1 point on a share nine times in ten, but another choice of orbitals often changes a share by 10 to 60% of itself, and typically moves a centre by 0.1 eV, or by 0.3 for an early metal's d and 0.7 for a metal's p."}, "notes": ["Our DFT code projects the states on free atoms' orbitals, made orthogonal by Löwdin's method, and our own script averages over energy, so counts and shares are approximate.", "A shell's centre is the mean energy of the middle 80% of its filled states, over all its element's atoms, and its marks are the means around their 10% and 90% points. Its count includes its share of the bonds, so a formally empty shell has one too.", "Energies are from the Fermi level, and states are counted down to −12 eV, or −17 for Cl 3p. A shell may have gaps between its marks, so its centre is a mean and needn't be a level. Weight in a distant band can pull a mark far out, and the centre too.", "Densities of states are of both spins, and are converged to about 5%, except beside narrow peaks and in dips. Those at the Fermi level are averaged over about 0.1 eV, so beside a steep edge they take in its tail.", "The rest of the states lies in shells that aren't named, such as most elements' outer s, or in no orbital, as between the atoms. Most metals' empty p shells aren't projected on, so their neighbours' counts and shares take in part of that weight.", "These states are calculated without spin–orbit coupling, which would split Ir 5d.", "The remaining notes are on the crystal's structure and ground state.", "The ground state's two gaps alone don't show whether spin–orbit coupling has inverted the bands.", "Without a U, r²SCAN+rVV10 can turn an insulating oxide or halide with moments into a metal.", "The magnetic orders were compared without spin–orbit coupling, which is strong on Ir, and can change which is lowest.", "r²SCAN+rVV10 can give a metal moments that are too large, or that the real one lacks, and can choose the wrong order."], "caution": "The crystal's structure or ground state is in some doubt; see the notes after the results.", "structure": {"cell": {"a": 6.093, "b": 10.296, "c": 5.979, "beta": 113.24}, "sites": [["Ir", "2a", 0, 0, 0], ["H", "2c", 0, 0, 0.5], ["Cl", "4i", 0.216, 0, 0.751], ["Cl", "8j", 0.2456, 0.1575, 0.2373]], "relaxed_in": "r²SCAN+rVV10", "starting_structure": "a calculated one from the Alexandria database"}, "values": {"filled_shells": {"Ir 5d": {"electrons_per_atom": 6.9, "centre_eV": -3.89, "lower_mark_eV": -5.6, "upper_mark_eV": -0.5}, "H 1s": {"electrons_per_atom": 0.5, "centre_eV": -6.6, "lower_mark_eV": -7.2, "upper_mark_eV": -3.8}, "Cl 3p": {"electrons_per_atom": 5.2, "centre_eV": -2.61, "lower_mark_eV": -5.5, "upper_mark_eV": -0.7}}, "states_at_the_fermi_level_per_eV_per_atom": 0.48, "mean_states_per_eV_per_atom_in_ranges_from_the_fermi_level": {"−1.5 to 0 eV": 0.9, "−0.3 to 0 eV": 0.42, "0 to 0.3 eV": 0.43, "0 to 1.5 eV": 0.17}, "shares_at_the_fermi_level_percent": {"Cl 3p": 60, "Ir 5d": 39, "the rest": 1}, "states_at_the_fermi_level_per_eV_per_atom_of_its_element": {"Ir 5d": 1.49, "H 1s": 0.004, "Cl 3p": 0.38}}, "ground_state": {"method": "r²SCAN+rVV10", "program": "our DFT code", "energy_above_hull_meV_per_atom": 40, "magnetic_order": "antiferromagnetic", "kind_of_order_is_decided_in_this_method": false}, "notes_on_the_results": {"notes": ["Within 1.5 eV of the Fermi level the density of states, per eV and atom and averaged over about 0.1 eV, is highest (1.45) at −0.55 eV. It stays above half of that from −0.78 to −0.43 eV. Within 1.5 eV of the Fermi level it is lowest (0.000) at +1.35 eV.", "The remaining notes are on the crystal's structure and ground state.", "The magnetic order is undecided, since the lowest states are too close to rank with confidence.", "By the formula's charges, its Ir has four 5d electrons, and in an octahedron spin–orbit coupling usually leaves such an ion with no moment (J = 0). So the real crystal may well have no moments on Ir, and no order of them. In our tests K₂OsBr₆ and Ba₂YIrO₆ kept their moments even with the coupling, though both are really non-magnetic (Warzanowski et al., doi:10.1103/PhysRevB.108.125120, 2023; and Hammerath et al., arXiv:1707.06027, 2017)."]}, "run_times": {"this_property": ["Our DFT code, r²SCAN+rVV10 single point with density of states (16 atoms, 150 k-points, 891-point k-mesh for the density of states, spin-polarised): 87 s on 16 vCPUs (Intel Xeon)."]}}